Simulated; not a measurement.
{"formula": "Tb2TiO5", "space_group": "Pnma", "property": "dielectric response", "method": {"name": "r²SCAN perturbation theory, at 0 K", "program": "our DFT code", "known_error": "In our tests against measurements, in r²SCAN, electronic permittivities under 5, in transition metals' compounds, were typically 10% off (4 crystals), and static ones under 20 were 4% off (85, mostly measured at room temperature); in oxides with 4f in the core, three electronic ones were within 7% and four static ones under 30 were 1 to 22% off."}, "notes": ["The indices and the reflectance, at normal incidence, hold well below the gap and above the vibrations, and the polarisability is by Clausius and Mossotti's relation. A single permittivity is a mean over directions, and the single index and the reflectance follow from the mean electronic permittivity. The principal indices are listed lowest first, and the birefringence is their spread.", "Tensors have x along a and y in the plane of a and b, and a Born tensor is that of the atom at its site's listed position, with a row for each direction of the field. An element's sites are numbered in the structure's order.", "The listed frequencies are harmonic, at Γ and transverse, with each degenerate set given once. Stability away from Γ wasn't calculated.", "The remaining notes are on the crystal's structure and ground state.", "Tb is calculated as trivalent, with its 4f electrons held in the core, so their moment and levels are left out. Its PAW file is pslibrary's, regenerated with an added f projector that was set by agreement with VASP.", "Tb's filled 4f level can really lie above the anions' bands, and narrow the gap greatly.", "The gap in r²SCAN is usually too narrow, unless a real 4f level lies inside it."], "caution": "The crystal's structure or ground state is in some doubt; see the notes after the results.", "structure": {"cell": {"a": 10.381, "b": 3.704, "c": 11.275}, "sites": [["Tb", "4c", 0.1145, 0.25, 0.2233], ["Tb", "4c", 0.1367, 0.25, 0.5558], ["Ti", "4c", 0.1745, 0.25, 0.8802], ["O", "4c", 0.008, 0.25, 0.8455], ["O", "4c", 0.2238, 0.25, 0.0419], ["O", "4c", 0.257, 0.25, 0.7298], ["O", "4c", 0.2643, 0.25, 0.3829], ["O", "4c", 0.4933, 0.25, 0.1049]], "relaxed_in": "r²SCAN", "starting_structure": "a calculated one from the Materials Project"}, "values": {"static_permittivity": 14.8, "electronic_permittivity": 4.17, "ionic_permittivity": 10.7, "refractive_index": 2.04, "principal_refractive_indices": [2.02, 2.049, 2.057], "birefringence": 0.037, "reflectance_below_the_gap": 0.117, "electronic_polarisability_Å3_per_formula_unit": 13.3, "static_permittivity_tensor": [[13.0, 0, 0], [0, 17.1, 0], [0, 0, 14.4]], "electronic_permittivity_tensor": [[4.08, 0, 0], [0, 4.23, 0], [0, 0, 4.2]], "born_charges_e": [{"site": "Tb1", "mean": 4.07, "tensor": [[4.27, 0, 0.04], [0, 3.86, 0], [-0.38, 0, 4.08]]}, {"site": "Tb2", "mean": 3.81, "tensor": [[3.85, 0, 0.29], [0, 3.89, 0], [-0.06, 0, 3.67]]}, {"site": "Ti", "mean": 4.45, "tensor": [[3.65, 0, 0.13], [0, 5.1, 0], [0.45, 0, 4.61]]}, {"site": "O1", "mean": -2.23, "tensor": [[-3.57, 0, -0.79], [0, -1.81, 0], [-0.79, 0, -1.31]]}, {"site": "O2", "mean": -2.59, "tensor": [[-1.88, 0, -0.12], [0, -2.26, 0], [-0.31, 0, -3.64]]}, {"site": "O3", "mean": -2.56, "tensor": [[-2.22, 0, 0.34], [0, -2.4, 0], [0.38, 0, -3.08]]}, {"site": "O4", "mean": -2.47, "tensor": [[-1.59, 0, -0.06], [0, -4.01, 0], [0.1, 0, -1.8]]}, {"site": "O5", "mean": -2.48, "tensor": [[-2.52, 0, -0.08], [0, -2.37, 0], [-0.41, 0, -2.54]]}], "infrared_active_frequencies_cm-1": [88, 102, 109, 115, 119, 142, 165, 174, 195, 204, 228, 235, 249, 269, 278, 298, 317, 324, 328, 335, 341, 355, 397, 406, 461, 471, 471, 497, 516, 549, 568, 601, 622, 697, 715, 824, 860], "permittivity_that_each_adds": [0.09, 0.02, 0.0, 0.08, 0.11, 0.07, 0.11, 0.04, 0.37, 0.81, 0.0, 1.25, 0.37, 1.85, 0.01, 0.47, 0.74, 0.06, 0.0, 2.1, 0.01, 0.03, 0.22, 0.23, 0.45, 0.08, 0.07, 0.06, 0.0, 0.0, 0.43, 0.15, 0.23, 0.0, 0.01, 0.12, 0.01], "other_optical_frequencies_cm-1": [74, 79, 79, 84, 85, 88, 103, 107, 109, 113, 128, 144, 160, 165, 165, 171, 177, 193, 217, 238, 240, 250, 267, 269, 271, 289, 297, 304, 316, 318, 334, 364, 368, 377, 384, 388, 392, 398, 435, 439, 453, 460, 472, 472, 484, 512, 517, 567, 601, 607, 608, 667, 671, 711, 798, 837], "highest_polar_longitudinal_frequency_cm-1": 883}, "ground_state": {"method": "r²SCAN", "program": "our DFT code", "energy_above_hull_meV_per_atom": 0, "magnetic_order_without_4f_moments": "none"}, "notes_on_the_results": {"notes": ["Of the 10.7 that the ions add to the mean permittivity, 2.10 comes from the vibration at 335 cm⁻¹ (kinetic energy 85% O and 12% Ti), 1.85 from that at 269 cm⁻¹ (92% O) and 1.25 from that at 235 cm⁻¹ (48% O, 29% Tb and 24% Ti). The lowest vibration that adds 0.1 or more is at 119 cm⁻¹ (71% Tb and 22% O), and adds 0.11. The polar vibrations' mean frequency, weighted by what each adds and taken over inverse squares, is 266 cm⁻¹. That leaves out those under 102 cm⁻¹, which together add only 0.09.", "The lowest optical vibration's kinetic energy is 65% Tb, 18% Ti and 17% O, and the highest one's 76% O and 24% Ti.", "The structure's symmetry forbids piezoelectricity.", "The remaining notes are on the crystal's structure and ground state.", "Learned potentials relaxed some other structures of this formula and put them higher, and DFT didn't calculate them, so one may still be lower."]}, "run_times": {"this_property": ["Our DFT code, r²SCAN DFPT Γ-point phonons, permittivity and Born charges with their ground state (32 atoms, 24 k-points): 29 min on 16 vCPUs (Intel Xeon)."]}}